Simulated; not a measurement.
{"series": "An insertion into one of a surface atom's bonds (the etchant: CF₂; the surface: α-quartz SiO₂(0001) with 9.7 F per nm²; the site: 1; the atom's end groups at first: F₂; the kind of bond: one to the solid; the earlier steps' gas: HF)", "what_changes": "the number of earlier steps on that atom", "about": "These values are gathered from the members' own records, and the series may have further members that aren't given here. A pair of members is compared in the methods that have both. The methods disagree on it if two put it in opposite orders, each by more than any stated margin, and it's otherwise too close to tell if one is within that margin. Signs are counted likewise. A percentage is null where the mean size is within the margin. Agreement between methods doesn't show that they're right.", "quantities": [{"quantity": "the barrier from the lowest earlier minimum on the surface to the saddle, in eV", "methods_and_checks": ["Plane-wave PAW DFT on slabs in VASP 6.6.1, with no zero-point terms. A learned potential proposed the structures, r²SCAN+rVV10 converged them, and any other method is a single point on those. Where 17 saddles from the same search were set against experiments, mostly for small molecules on silicon and metals, r²SCAN+rVV10's energy from the gas was off by 0.38 eV on average (70% of their mean size), and too low in 16. Against seven measured activation energies of eliminations from silanes, halodisilanes and germanes in the gas, r²SCAN+rVV10 with zero-point terms was off by 0.18 eV on average (8%), and missed our mark on the changes between like reactions (0.28 eV off, or about 100% of their mean size). On those molecules ωB97M-V (7%) and CCSD(T) (5%) met our marks. These checks, and any counts of repeated searches, are from calculations in our DFT code, another code. The quickest 26 of 28 steps that were searched afresh in both codes had the same sort of outcome, though in one a search found only a part of the path. Their r²SCAN+rVV10 barriers and other energies differed by a mean 0.018 eV (under 2%), and by at most 0.05 eV but for two reaction energies (0.13 and 0.28 eV), whose searches probably found different products. The other 2 weren't compared. RPBE has no dispersion term, so can put a state that dispersion binds, as it does a large adsorbed molecule, far too high. The methods' agreement is therefore also counted without it. A value “on a cluster” is a hybrid's on the slab, corrected to the named method on a cluster that is cut from it, and so isn't independent of that hybrid's."], "members": [{"member": "0, (*O)₂SiF₂, bond to *O (a back bond)", "note": "Its own record lists a doubt.", "r²SCAN+rVV10": 0.7, "CCSD(T) on a cluster": 1.15, "HSE06-D3(BJ)": 0.83, "rev-vdW-DF2": 0.71, "RPBE": 1.14, "ωB97M-V on a cluster": 1.06}, {"member": "1, (*O)SiF₃, bond to *O (a back bond)", "note": "Its own record lists a doubt.", "r²SCAN+rVV10": 1.09, "CCSD(T) on a cluster": 1.63, "HSE06-D3(BJ)": 1.27, "rev-vdW-DF2": 1.06, "RPBE": 1.54, "ωB97M-V on a cluster": 1.49}], "agreement": {"margin": 0.03, "all methods but CCSD(T) on a cluster and RPBE and ωB97M-V on a cluster": {"on_each_member's_sign": {"agree": 2, "disagree": 0}, "on_each_pair's_order": {"agree": 1, "disagree": 0}}, "all methods": {"on_each_member's_sign": {"agree": 2, "disagree": 0}, "on_each_pair's_order": {"agree": 1, "disagree": 0}}, "HSE06-D3(BJ) against r²SCAN+rVV10": {"on_each_member's_sign": {"agree": 2, "disagree": 0}, "on_each_pair's_order": {"agree": 1, "disagree": 0}, "mean_difference": 0.155, "mean_absolute_difference_as_percent_of_the_mean_size": 17.3, "mean_absolute_difference_in_changes_between_members_as_percent_of_their_mean_size": 12.8}, "rev-vdW-DF2 against r²SCAN+rVV10": {"on_each_member's_sign": {"agree": 2, "disagree": 0}, "on_each_pair's_order": {"agree": 1, "disagree": 0}, "mean_difference": -0.01, "mean_absolute_difference_as_percent_of_the_mean_size": 2.2, "mean_absolute_difference_in_changes_between_members_as_percent_of_their_mean_size": 10.3}, "CCSD(T) on a cluster against r²SCAN+rVV10": {"on_each_member's_sign": {"agree": 2, "disagree": 0}, "on_each_pair's_order": {"agree": 1, "disagree": 0}, "mean_difference": 0.495, "mean_absolute_difference_as_percent_of_the_mean_size": 55.3, "mean_absolute_difference_in_changes_between_members_as_percent_of_their_mean_size": 23.1}, "RPBE against r²SCAN+rVV10": {"on_each_member's_sign": {"agree": 2, "disagree": 0}, "on_each_pair's_order": {"agree": 1, "disagree": 0}, "mean_difference": 0.445, "mean_absolute_difference_as_percent_of_the_mean_size": 49.7, "mean_absolute_difference_in_changes_between_members_as_percent_of_their_mean_size": 2.6}, "ωB97M-V on a cluster against r²SCAN+rVV10": {"on_each_member's_sign": {"agree": 2, "disagree": 0}, "on_each_pair's_order": {"agree": 1, "disagree": 0}, "mean_difference": 0.38, "mean_absolute_difference_as_percent_of_the_mean_size": 42.5, "mean_absolute_difference_in_changes_between_members_as_percent_of_their_mean_size": 10.3}}}, {"quantity": "the largest rise on the whole way from the reactants to the products, any desorption included, in eV", "methods_and_checks": ["Plane-wave PAW DFT on slabs in VASP 6.6.1, with no zero-point terms. A learned potential proposed the structures, r²SCAN+rVV10 converged them, and any other method is a single point on those. Where 17 saddles from the same search were set against experiments, mostly for small molecules on silicon and metals, r²SCAN+rVV10's energy from the gas was off by 0.38 eV on average (70% of their mean size), and too low in 16. Against seven measured activation energies of eliminations from silanes, halodisilanes and germanes in the gas, r²SCAN+rVV10 with zero-point terms was off by 0.18 eV on average (8%), and missed our mark on the changes between like reactions (0.28 eV off, or about 100% of their mean size). On those molecules ωB97M-V (7%) and CCSD(T) (5%) met our marks. These checks, and any counts of repeated searches, are from calculations in our DFT code, another code. The quickest 26 of 28 steps that were searched afresh in both codes had the same sort of outcome, though in one a search found only a part of the path. Their r²SCAN+rVV10 barriers and other energies differed by a mean 0.018 eV (under 2%), and by at most 0.05 eV but for two reaction energies (0.13 and 0.28 eV), whose searches probably found different products. The other 2 weren't compared. RPBE has no dispersion term, so can put a state that dispersion binds, as it does a large adsorbed molecule, far too high. The methods' agreement is therefore also counted without it. A value “on a cluster” is a hybrid's on the slab, corrected to the named method on a cluster that is cut from it, and so isn't independent of that hybrid's."], "members": [{"member": "0, (*O)₂SiF₂, bond to *O (a back bond)", "note": "Its own record lists a doubt.", "r²SCAN+rVV10": 0.7, "CCSD(T) on a cluster": 1.15, "HSE06-D3(BJ)": 0.83, "rev-vdW-DF2": 0.71, "RPBE": 1.25, "ωB97M-V on a cluster": 1.06}, {"member": "1, (*O)SiF₃, bond to *O (a back bond)", "note": "Its own record lists a doubt.", "r²SCAN+rVV10": 1.09, "CCSD(T) on a cluster": 1.63, "HSE06-D3(BJ)": 1.27, "rev-vdW-DF2": 1.06, "RPBE": 1.63, "ωB97M-V on a cluster": 1.49}], "agreement": {"margin": 0.03, "all methods but CCSD(T) on a cluster and RPBE and ωB97M-V on a cluster": {"on_each_member's_sign": {"agree": 2, "disagree": 0}, "on_each_pair's_order": {"agree": 1, "disagree": 0}}, "all methods": {"on_each_member's_sign": {"agree": 2, "disagree": 0}, "on_each_pair's_order": {"agree": 1, "disagree": 0}}, "HSE06-D3(BJ) against r²SCAN+rVV10": {"on_each_member's_sign": {"agree": 2, "disagree": 0}, "on_each_pair's_order": {"agree": 1, "disagree": 0}, "mean_difference": 0.155, "mean_absolute_difference_as_percent_of_the_mean_size": 17.3, "mean_absolute_difference_in_changes_between_members_as_percent_of_their_mean_size": 12.8}, "rev-vdW-DF2 against r²SCAN+rVV10": {"on_each_member's_sign": {"agree": 2, "disagree": 0}, "on_each_pair's_order": {"agree": 1, "disagree": 0}, "mean_difference": -0.01, "mean_absolute_difference_as_percent_of_the_mean_size": 2.2, "mean_absolute_difference_in_changes_between_members_as_percent_of_their_mean_size": 10.3}, "CCSD(T) on a cluster against r²SCAN+rVV10": {"on_each_member's_sign": {"agree": 2, "disagree": 0}, "on_each_pair's_order": {"agree": 1, "disagree": 0}, "mean_difference": 0.495, "mean_absolute_difference_as_percent_of_the_mean_size": 55.3, "mean_absolute_difference_in_changes_between_members_as_percent_of_their_mean_size": 23.1}, "RPBE against r²SCAN+rVV10": {"on_each_member's_sign": {"agree": 2, "disagree": 0}, "on_each_pair's_order": {"agree": 1, "disagree": 0}, "mean_difference": 0.545, "mean_absolute_difference_as_percent_of_the_mean_size": 60.9, "mean_absolute_difference_in_changes_between_members_as_percent_of_their_mean_size": 2.6}, "ωB97M-V on a cluster against r²SCAN+rVV10": {"on_each_member's_sign": {"agree": 2, "disagree": 0}, "on_each_pair's_order": {"agree": 1, "disagree": 0}, "mean_difference": 0.38, "mean_absolute_difference_as_percent_of_the_mean_size": 42.5, "mean_absolute_difference_in_changes_between_members_as_percent_of_their_mean_size": 10.3}}}, {"quantity": "the saddle's energy from the gas, in eV", "methods_and_checks": ["Plane-wave PAW DFT on slabs in VASP 6.6.1, with no zero-point terms. A learned potential proposed the structures, r²SCAN+rVV10 converged them, and any other method is a single point on those. Where 17 saddles from the same search were set against experiments, mostly for small molecules on silicon and metals, r²SCAN+rVV10's energy from the gas was off by 0.38 eV on average (70% of their mean size), and too low in 16. Against seven measured activation energies of eliminations from silanes, halodisilanes and germanes in the gas, r²SCAN+rVV10 with zero-point terms was off by 0.18 eV on average (8%), and missed our mark on the changes between like reactions (0.28 eV off, or about 100% of their mean size). On those molecules ωB97M-V (7%) and CCSD(T) (5%) met our marks. These checks, and any counts of repeated searches, are from calculations in our DFT code, another code. The quickest 26 of 28 steps that were searched afresh in both codes had the same sort of outcome, though in one a search found only a part of the path. Their r²SCAN+rVV10 barriers and other energies differed by a mean 0.018 eV (under 2%), and by at most 0.05 eV but for two reaction energies (0.13 and 0.28 eV), whose searches probably found different products. The other 2 weren't compared. RPBE has no dispersion term, so can put a state that dispersion binds, as it does a large adsorbed molecule, far too high. The methods' agreement is therefore also counted without it. A value “on a cluster” is a hybrid's on the slab, corrected to the named method on a cluster that is cut from it, and so isn't independent of that hybrid's."], "members": [{"member": "0, (*O)₂SiF₂, bond to *O (a back bond)", "note": "Its own record lists a doubt.", "r²SCAN+rVV10": 0.45, "CCSD(T) on a cluster": 0.98, "HSE06-D3(BJ)": 0.64, "rev-vdW-DF2": 0.53, "RPBE": 1.25, "ωB97M-V on a cluster": 0.86}, {"member": "1, (*O)SiF₃, bond to *O (a back bond)", "note": "Its own record lists a doubt.", "r²SCAN+rVV10": 0.83, "CCSD(T) on a cluster": 1.44, "HSE06-D3(BJ)": 1.08, "rev-vdW-DF2": 0.87, "RPBE": 1.63, "ωB97M-V on a cluster": 1.3}], "agreement": {"margin": 0.03, "all methods but CCSD(T) on a cluster and RPBE and ωB97M-V on a cluster": {"on_each_member's_sign": {"agree": 2, "disagree": 0}, "on_each_pair's_order": {"agree": 1, "disagree": 0}}, "all methods": {"on_each_member's_sign": {"agree": 2, "disagree": 0}, "on_each_pair's_order": {"agree": 1, "disagree": 0}}, "HSE06-D3(BJ) against r²SCAN+rVV10": {"on_each_member's_sign": {"agree": 2, "disagree": 0}, "on_each_pair's_order": {"agree": 1, "disagree": 0}, "mean_difference": 0.22, "mean_absolute_difference_as_percent_of_the_mean_size": 34.4, "mean_absolute_difference_in_changes_between_members_as_percent_of_their_mean_size": 15.8}, "rev-vdW-DF2 against r²SCAN+rVV10": {"on_each_member's_sign": {"agree": 2, "disagree": 0}, "on_each_pair's_order": {"agree": 1, "disagree": 0}, "mean_difference": 0.06, "mean_absolute_difference_as_percent_of_the_mean_size": 9.4, "mean_absolute_difference_in_changes_between_members_as_percent_of_their_mean_size": 10.5}, "CCSD(T) on a cluster against r²SCAN+rVV10": {"on_each_member's_sign": {"agree": 2, "disagree": 0}, "on_each_pair's_order": {"agree": 1, "disagree": 0}, "mean_difference": 0.57, "mean_absolute_difference_as_percent_of_the_mean_size": 89.1, "mean_absolute_difference_in_changes_between_members_as_percent_of_their_mean_size": 21.1}, "RPBE against r²SCAN+rVV10": {"on_each_member's_sign": {"agree": 2, "disagree": 0}, "on_each_pair's_order": {"agree": 1, "disagree": 0}, "mean_difference": 0.8, "mean_absolute_difference_as_percent_of_the_mean_size": 125.0, "mean_absolute_difference_in_changes_between_members_as_percent_of_their_mean_size": 0.0}, "ωB97M-V on a cluster against r²SCAN+rVV10": {"on_each_member's_sign": {"agree": 2, "disagree": 0}, "on_each_pair's_order": {"agree": 1, "disagree": 0}, "mean_difference": 0.44, "mean_absolute_difference_as_percent_of_the_mean_size": 68.8, "mean_absolute_difference_in_changes_between_members_as_percent_of_their_mean_size": 15.8}}}, {"quantity": "the adsorption energy, in eV", "methods_and_checks": ["Plane-wave PAW DFT on slabs in VASP 6.6.1, with no zero-point terms. A learned potential proposed the structures, r²SCAN+rVV10 converged them, and any other method is a single point on those. Where 17 saddles from the same search were set against experiments, mostly for small molecules on silicon and metals, r²SCAN+rVV10's energy from the gas was off by 0.38 eV on average (70% of their mean size), and too low in 16. Against seven measured activation energies of eliminations from silanes, halodisilanes and germanes in the gas, r²SCAN+rVV10 with zero-point terms was off by 0.18 eV on average (8%), and missed our mark on the changes between like reactions (0.28 eV off, or about 100% of their mean size). On those molecules ωB97M-V (7%) and CCSD(T) (5%) met our marks. These checks, and any counts of repeated searches, are from calculations in our DFT code, another code. The quickest 26 of 28 steps that were searched afresh in both codes had the same sort of outcome, though in one a search found only a part of the path. Their r²SCAN+rVV10 barriers and other energies differed by a mean 0.018 eV (under 2%), and by at most 0.05 eV but for two reaction energies (0.13 and 0.28 eV), whose searches probably found different products. The other 2 weren't compared. RPBE has no dispersion term, so can put a state that dispersion binds, as it does a large adsorbed molecule, far too high. The methods' agreement is therefore also counted without it. A value “on a cluster” is a hybrid's on the slab, corrected to the named method on a cluster that is cut from it, and so isn't independent of that hybrid's."], "members": [{"member": "0, (*O)₂SiF₂, bond to *O (a back bond)", "note": "Its own record lists a doubt.", "r²SCAN+rVV10": -0.26, "CCSD(T) on a cluster": -0.18, "HSE06-D3(BJ)": -0.19, "rev-vdW-DF2": -0.19, "RPBE": 0.11, "ωB97M-V on a cluster": -0.2}, {"member": "1, (*O)SiF₃, bond to *O (a back bond)", "note": "Its own record lists a doubt.", "r²SCAN+rVV10": -0.26, "CCSD(T) on a cluster": -0.18, "HSE06-D3(BJ)": -0.19, "rev-vdW-DF2": -0.2, "RPBE": 0.09, "ωB97M-V on a cluster": -0.19}], "agreement": {"margin": 0.03, "all methods but CCSD(T) on a cluster and RPBE and ωB97M-V on a cluster": {"on_each_member's_sign": {"agree": 2, "disagree": 0}, "on_each_pair's_order": {"agree": 0, "disagree": 0, "too_close_to_tell": 1}}, "all methods": {"on_each_member's_sign": {"agree": 0, "disagree": 2}, "on_each_pair's_order": {"agree": 0, "disagree": 0, "too_close_to_tell": 1}}, "HSE06-D3(BJ) against r²SCAN+rVV10": {"on_each_member's_sign": {"agree": 2, "disagree": 0}, "on_each_pair's_order": {"agree": 0, "disagree": 0, "too_close_to_tell": 1}, "mean_difference": 0.07, "mean_absolute_difference_as_percent_of_the_mean_size": 26.9, "mean_absolute_difference_in_changes_between_members_as_percent_of_their_mean_size": null}, "rev-vdW-DF2 against r²SCAN+rVV10": {"on_each_member's_sign": {"agree": 2, "disagree": 0}, "on_each_pair's_order": {"agree": 0, "disagree": 0, "too_close_to_tell": 1}, "mean_difference": 0.065, "mean_absolute_difference_as_percent_of_the_mean_size": 25.0, "mean_absolute_difference_in_changes_between_members_as_percent_of_their_mean_size": null}, "CCSD(T) on a cluster against r²SCAN+rVV10": {"on_each_member's_sign": {"agree": 2, "disagree": 0}, "on_each_pair's_order": {"agree": 0, "disagree": 0, "too_close_to_tell": 1}, "mean_difference": 0.08, "mean_absolute_difference_as_percent_of_the_mean_size": 30.8, "mean_absolute_difference_in_changes_between_members_as_percent_of_their_mean_size": null}, "RPBE against r²SCAN+rVV10": {"on_each_member's_sign": {"agree": 0, "disagree": 2}, "on_each_pair's_order": {"agree": 0, "disagree": 0, "too_close_to_tell": 1}, "mean_difference": 0.36, "mean_absolute_difference_as_percent_of_the_mean_size": 138.5, "mean_absolute_difference_in_changes_between_members_as_percent_of_their_mean_size": null}, "ωB97M-V on a cluster against r²SCAN+rVV10": {"on_each_member's_sign": {"agree": 2, "disagree": 0}, "on_each_pair's_order": {"agree": 0, "disagree": 0, "too_close_to_tell": 1}, "mean_difference": 0.065, "mean_absolute_difference_as_percent_of_the_mean_size": 25.0, "mean_absolute_difference_in_changes_between_members_as_percent_of_their_mean_size": null}}}, {"quantity": "the reaction energy, in eV", "methods_and_checks": ["Plane-wave PAW DFT on slabs in VASP 6.6.1, with no zero-point terms. A learned potential proposed the structures, r²SCAN+rVV10 converged them, and any other method is a single point on those. Where 17 saddles from the same search were set against experiments, mostly for small molecules on silicon and metals, r²SCAN+rVV10's energy from the gas was off by 0.38 eV on average (70% of their mean size), and too low in 16. Against seven measured activation energies of eliminations from silanes, halodisilanes and germanes in the gas, r²SCAN+rVV10 with zero-point terms was off by 0.18 eV on average (8%), and missed our mark on the changes between like reactions (0.28 eV off, or about 100% of their mean size). On those molecules ωB97M-V (7%) and CCSD(T) (5%) met our marks. These checks, and any counts of repeated searches, are from calculations in our DFT code, another code. The quickest 26 of 28 steps that were searched afresh in both codes had the same sort of outcome, though in one a search found only a part of the path. Their r²SCAN+rVV10 barriers and other energies differed by a mean 0.018 eV (under 2%), and by at most 0.05 eV but for two reaction energies (0.13 and 0.28 eV), whose searches probably found different products. The other 2 weren't compared. RPBE has no dispersion term, so can put a state that dispersion binds, as it does a large adsorbed molecule, far too high. The methods' agreement is therefore also counted without it. A value “on a cluster” is a hybrid's on the slab, corrected to the named method on a cluster that is cut from it, and so isn't independent of that hybrid's."], "members": [{"member": "0, (*O)₂SiF₂, bond to *O (a back bond)", "note": "Its own record lists a doubt.", "r²SCAN+rVV10": -0.7, "CCSD(T) on a cluster": -0.24, "HSE06-D3(BJ)": -0.6, "rev-vdW-DF2": -0.6, "RPBE": 0.07, "ωB97M-V on a cluster": -0.34}, {"member": "1, (*O)SiF₃, bond to *O (a back bond)", "note": "Its own record lists a doubt.", "r²SCAN+rVV10": -0.65, "CCSD(T) on a cluster": -0.19, "HSE06-D3(BJ)": -0.55, "rev-vdW-DF2": -0.58, "RPBE": 0.05, "ωB97M-V on a cluster": -0.3}], "agreement": {"margin": 0.03, "all methods but CCSD(T) on a cluster and RPBE and ωB97M-V on a cluster": {"on_each_member's_sign": {"agree": 2, "disagree": 0}, "on_each_pair's_order": {"agree": 0, "disagree": 0, "too_close_to_tell": 1}}, "all methods": {"on_each_member's_sign": {"agree": 0, "disagree": 2}, "on_each_pair's_order": {"agree": 0, "disagree": 0, "too_close_to_tell": 1}}, "HSE06-D3(BJ) against r²SCAN+rVV10": {"on_each_member's_sign": {"agree": 2, "disagree": 0}, "on_each_pair's_order": {"agree": 1, "disagree": 0}, "mean_difference": 0.1, "mean_absolute_difference_as_percent_of_the_mean_size": 14.8, "mean_absolute_difference_in_changes_between_members_as_percent_of_their_mean_size": 0.0}, "rev-vdW-DF2 against r²SCAN+rVV10": {"on_each_member's_sign": {"agree": 2, "disagree": 0}, "on_each_pair's_order": {"agree": 0, "disagree": 0, "too_close_to_tell": 1}, "mean_difference": 0.085, "mean_absolute_difference_as_percent_of_the_mean_size": 12.6, "mean_absolute_difference_in_changes_between_members_as_percent_of_their_mean_size": 60.0}, "CCSD(T) on a cluster against r²SCAN+rVV10": {"on_each_member's_sign": {"agree": 2, "disagree": 0}, "on_each_pair's_order": {"agree": 1, "disagree": 0}, "mean_difference": 0.46, "mean_absolute_difference_as_percent_of_the_mean_size": 68.1, "mean_absolute_difference_in_changes_between_members_as_percent_of_their_mean_size": 0.0}, "RPBE against r²SCAN+rVV10": {"on_each_member's_sign": {"agree": 0, "disagree": 2}, "on_each_pair's_order": {"agree": 0, "disagree": 0, "too_close_to_tell": 1}, "mean_difference": 0.735, "mean_absolute_difference_as_percent_of_the_mean_size": 108.9, "mean_absolute_difference_in_changes_between_members_as_percent_of_their_mean_size": 140.0}, "ωB97M-V on a cluster against r²SCAN+rVV10": {"on_each_member's_sign": {"agree": 2, "disagree": 0}, "on_each_pair's_order": {"agree": 1, "disagree": 0}, "mean_difference": 0.355, "mean_absolute_difference_as_percent_of_the_mean_size": 52.6, "mean_absolute_difference_in_changes_between_members_as_percent_of_their_mean_size": 20.0}}}]}